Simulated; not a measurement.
{"formula": "TiCo6Al5", "space_group": "Cmmm", "property": "magnetocrystalline anisotropy and orbital moments", "method": {"name": "r²SCAN with spin–orbit coupling, in the projected form, by second variation, summed by tetrahedra, without the spins' canting", "program": "dft", "known_error": "On 20 ferromagnetic metals in our tests, given their measured structures and orders, it had the measured easy direction for 16 and the anisotropy constant within a factor of two for 10, but another order can reverse its sign. r²SCAN has no unique form for spins that can tilt. On 60 random magnets with small cells, in the DFT code but with smearing, older PAW data and coarser k-meshes, the spin–orbit part in its multicollinear form, which we trust less, differed from the projected form's by a median of 21%, and had the other sign for 6."}, "notes": ["The anisotropy is for 0 K, and includes the dipolar energy. We haven't tested the orbital moments against measurements.", "The remaining notes are on the crystal's structure and ground state.", "r²SCAN puts the magnetic metals Cr, Fe and Co too low in energy beside many of their compounds, so one that has been made can seem unstable, most of all where that element is among its competing phases.", "r²SCAN can give a metal moments that are too large, or that the real one lacks, and can choose the wrong order."], "structure": {"cell": {"a": 4.074, "b": 12.224, "c": 5.634}, "sites": [["Ti", "2a", 0, 0, 0], ["Co", "4l", 0, 0.5, 0.2516], ["Co", "8n", 0, 0.1666, 0.2518], ["Al", "2d", 0, 0, 0.5], ["Al", "4i", 0, 0.3321, 0], ["Al", "4j", 0, 0.3338, 0.5]], "relaxed_in": "r²SCAN", "starting_structure": "a calculated one from the Alexandria database"}, "values": {"anisotropy_constant_MJ_per_m3": 0.019, "anisotropy_energy_meV_per_magnetic_atom": 0.0027, "easy_axis": "b", "hard_axis": "c", "direction_is_clear_of_the_k_point_error": false, "orbital_moments_μB": {"spins along b": {"Co1": 0.024, "Co2": 0.027}, "spins along a": {"Co1": 0.026, "Co2": 0.026}}}, "ground_state": {"method": "r²SCAN", "program": "dft", "energy_above_hull_meV_per_atom": 16, "magnetic_order": "antiferromagnetic"}, "notes_on_the_results": {"notes": ["In the calculated order, spins are opposed in all of the Co2–Co2 pairs at 2.80 Å and in all of the Co1–Co1 pairs at 2.80 Å. An element's sites are numbered as they come in the structure. The real crystal's pattern can be another.", "Spin–orbit coupling is added to the collinear state by second variation. In r²SCAN the spin moments within atomic spheres are Co1 ±0.78, Co2 ±0.77 μB.", "The easiest direction comes out as b. Spins along a cost 0.0027 meV per magnetic atom more, and along c, the hardest, 0.0378. The barrier between the first two is K = 0.019 MJ/m³, to within about 0.067 from the k-points and how they are summed. K is too near its error, so which direction is easier isn't settled.", "In meV per magnetic atom, the energy along a less that along b is made of +0.0025 from spin–orbit coupling in second variation with smearing, +0.0002 from removing the smearing and +0.0000 from the dipolar fields between the atoms (without a sample's shape). Half the change in each element's spin–orbit energy is Ti −0.0001, Co +0.0028, Al +0.0000. That splits what two elements cause together equally between them, and would add up to the first part if second order were exact.", "Orbital moments are means over a site's atoms, projected on orthogonalised (Löwdin) atomic orbitals, in second variation, and positive where parallel to the atom's spin.", "The dipolar part is summed over the spin density of the run without spin–orbit coupling. It leaves out each atom's field on itself, taking an atom to be all the points that lie nearest to it.", "In its projected form, r²SCAN sees the spin density only along the direction that is being tested, so a tilt of the spins away from that direction has no exchange field. Symmetry lets the spins cant when they lie along some of these directions. The projected form leaves out the energy of that canting, which can exceed the whole anisotropy, and reverse its sign.", "The finest k-mesh has 8,748 points. The directions' energies are summed on it by tetrahedra, which have no smearing but converge more slowly with the k-mesh. The density, the spin and orbital moments and the elements' shares have a Gaussian smearing of 0.1 eV. The PAW data and the cutoff, of 561 eV, are the defaults of the DFT code."]}, "run_times": {"this_property": ["r²SCAN single point (12 atoms, 324 k-points, spin-polarised): 56 s on 4 vCPUs (Intel Xeon).", "NumPy and SciPy, dipolar sum over the spin density: 7 s on 4 vCPUs (Intel Xeon).", "r²SCAN single point with force-theorem magnetic anisotropy, continued from the converged state, 2 runs (12 atoms, 324 k-points, spin-polarised): 7.7 min (2,592-point k-mesh for the non-self-consistent bands) and 21 min (8,748-point k-mesh for the non-self-consistent bands) on 4 vCPUs (Intel Xeon).", "Together these used 2.0 vCPU-hours."]}}